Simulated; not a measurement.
{"formula": "AlPoBr", "space_group": "P2_1/c", "property": "lattice thermal conductivity", "of": {"temperature_K": 300}, "method": {"name": "the phonons' Boltzmann equation with three-phonon, four-phonon and isotope scattering, and wave-like tunnelling between branches, on forces from r²SCAN+rVV10", "program": "The DFT code, phono3py 4.13 and FourPhonon 1.3, with our own scripts for the force constants", "known_error": "In our test of r²SCAN+rVV10 near 300 K on 14 crystals of layers or chains, and none of molecules, it was typically a factor of 1.4 from the measured value, and mostly too high."}, "notes": ["The crystal is taken as perfectly ordered, and any mixing of its elements on one kind of site, as in a solid solution, would usually lower the conductivity, and greatly if their masses differ widely.", "The conductivity is a mean over directions, for the perfect lattice as it is at 0 K, whether or not that survives to this temperature.", "The force constants were fitted to the forces in 118 randomly displaced supercells, with Born charges found by perturbation theory with r²SCAN.", "Across weak bonds the value is the least sure: in three layered crystals, other random supercells moved it by 11 to 24%, and the ratio of the best direction to the worst by up to 37%.", "The strongest bonds set the cubic forces' share, which says little of a loosely held atom.", "The carriers' medians are weighted by the heat that each mode carries, and that of the free path needn't be the product of the other two. These medians follow whichever modes still carry the heat, so more scattering can raise them.", "The carriers' speed along a direction is only its part that way, and the figures that name no direction are of the mean.", "Branches are counted from the lowest at each wavevector.", "The phonons' mesh has 729 wavevectors, and a listed mode's share of the heat is that of all its equivalent wavevectors together. The modes nearest Γ also stand for the longer waves that the mesh misses, so their shares, and those of the lowest frequencies, depend on the mesh. The four-phonon rates are sampled at random, so the lifetime and share of a mode that is scattered mostly that way can be far off.", "Tunnelling between branches is in the conductivity, and is left out of the shares of the heat and of the medians.", "Po is taken as one isotope, and the defects that radioactive decay leaves in a real crystal, which lower its conductivity, are left out.", "Wavevectors q are in the reciprocal axes of the conventional cell.", "The vibrations are calculated without spin–orbit coupling, which can shift them with such heavy atoms.", "The remaining notes are on the crystal's structure and ground state.", "Rough estimates, from structures that learned potentials relaxed, put some other structures of this formula higher, and DFT didn't calculate them.", "Nearly all the compounds of Po from which the hull is built are copies of like elements' compounds, so a missing competing phase is likelier than usual.", "Without spin–orbit coupling, the gap in r²SCAN+rVV10 of a compound of Pb, Bi or Po can be far wider than the real one, as it is in PbTe and Bi₂Te₃.", "With spin–orbit coupling a gap in r²SCAN+rVV10 is usually too narrow, so it needn't be nearer the real one than the gap without."], "structure": {"cell": {"a": 7.622, "b": 7.354, "c": 8.114, "beta": 117.25}, "sites": [["Al", "4e", 0.0502, 0.1973, 0.4092], ["Po", "4e", 0.1928, 0.6492, 0.9258], ["Br", "4e", 0.328, 0.1337, 0.0868]], "relaxed_in": "r²SCAN+rVV10", "starting_structure": "a guess, made by putting other elements into another crystal's structure, with its cell estimated from like compounds, by learned potentials and a fit to DFT's volumes"}, "values": {"conductivity_W_per_m_K": 1.0, "conductivity_by_axis_W_per_m_K": {"a": 0.49, "b": 1.6, "c": 1.1}, "principal_conductivities_W_per_m_K": [0.42, 1.1, 1.6], "isotopically_pure_conductivity_W_per_m_K": 1.0, "conductivity_in_100_nm_grains_W_per_m_K": 0.83, "conductivity_by_axis_within_one_100_nm_grain_W_per_m_K": {"a": 0.39, "b": 1.3, "c": 0.87}, "frequency_below_which_heat_is_carried_in_100_nm_grains_cm-1": {"50%": 30, "90%": 258}, "percent_of_heat_by_the_lowest_three_branches_in_100_nm_grains": 59, "lattice_thermal_diffusivity_mm2_per_s": 0.9, "isochoric_heat_capacity_MJ_per_m3_K": 1.15, "heat_carriers": {"median_free_path_nm": 15, "median_speed_km_per_s": 1.3, "median_lifetime_ps": 11, "percent_of_heat_capacity_that_carries_half_the_heat": 2.0}, "heat_carriers_along_the_best_direction": {"median_speed_km_per_s": 1.1, "median_lifetime_ps": 9.6, "percent_of_heat_capacity_that_carries_half_the_heat": 1.5}, "heat_carriers_along_the_worst_direction": {"median_speed_km_per_s": 0.68, "median_lifetime_ps": 13, "percent_of_heat_capacity_that_carries_half_the_heat": 0.8}, "frequency_below_which_heat_is_carried_cm-1": {"50%": 25, "90%": 231}, "percent_of_heat_by_frequency_cm-1": {"0 to 50": 77, "50 to 100": 11, "100 to 150": 3, "150 to 200": 0, "200 to 250": 1, "250 to 300": 7, "over 300": 2}, "percent_of_heat_by_branch": {"1": 20, "2": 24, "3": 22, "4": 4, "5": 2, "6": 1, "7 to 36": 26}, "modes_that_carry_the_most_heat": [{"branch": 3, "at": "q = (0, 0, 1/9)", "equivalent_wavevectors": 2, "frequency_cm-1": 14, "speed_km_per_s": 2.6, "lifetime_ps": 68, "percent_of_heat": 2.5}, {"branch": 3, "at": "q = (0, 1/9, 0)", "equivalent_wavevectors": 2, "frequency_cm-1": 15, "speed_km_per_s": 2.9, "lifetime_ps": 44, "percent_of_heat": 2.0}, {"branch": 2, "at": "q = (0, 1/9, 1/9)", "equivalent_wavevectors": 4, "frequency_cm-1": 12, "speed_km_per_s": 1.6, "lifetime_ps": 75, "percent_of_heat": 1.9}, {"branch": 3, "at": "q = (1/9, 1/9, 0)", "equivalent_wavevectors": 4, "frequency_cm-1": 16, "speed_km_per_s": 2.7, "lifetime_ps": 28, "percent_of_heat": 1.9}, {"branch": 3, "at": "q = (0, 1/9, 1/9)", "equivalent_wavevectors": 4, "frequency_cm-1": 19, "speed_km_per_s": 2.6, "lifetime_ps": 29, "percent_of_heat": 1.8}, {"branch": 3, "at": "q = (1/9, 1/9, −1/9)", "equivalent_wavevectors": 4, "frequency_cm-1": 20, "speed_km_per_s": 2.6, "lifetime_ps": 22, "percent_of_heat": 1.4}, {"branch": 2, "at": "q = (0, 1/9, 0)", "equivalent_wavevectors": 2, "frequency_cm-1": 8, "speed_km_per_s": 1.6, "lifetime_ps": 93, "percent_of_heat": 1.3}, {"branch": 2, "at": "q = (1/9, 1/9, −1/9)", "equivalent_wavevectors": 4, "frequency_cm-1": 12, "speed_km_per_s": 1.6, "lifetime_ps": 48, "percent_of_heat": 1.2}], "heat_capacity_weighted_anharmonic_linewidth_percent_of_frequency": 1.9, "cubic_forces_at_classical_thermal_displacements_percent_of_harmonic": 18, "four_phonon_percent_of_heat_carrying_phonons_scattering": 16, "tunnelling_percent_of_conductivity": 6}, "ground_state": {"method": "r²SCAN+rVV10", "program": "dft", "energy_above_hull_meV_per_atom": 0, "magnetic_order": "none"}, "notes_on_the_results": {"notes": ["The direction of the lowest principal value lies 9° from the normal to b and c.", "The conductivity would be 21% higher without four-phonon scattering, and 3% lower in the relaxation-time approximation.", "Our own correction for the longest sound waves, which phono3py's mesh samples poorly, gives 9% of the conductivity.", "The grains' walls are taken to scatter every phonon. The conductivity in grains includes 0.06 W/(m K) of tunnelling, which was calculated again with the walls' scattering added to the modes' widths. The values by axis within one grain include tunnelling.", "Tunnelling isn't calculated again for the mean values without four-phonon scattering and with one isotope of each element, but is held at 0.06 W/(m K).", "By the fitted force constants, the lowest optical mode at Γ is 32 cm⁻¹, with 57% of its kinetic energy on Po and 37% on Br; and the lowest mode of the waves that double the cell, at q = (1/2, 0, 0), is 11 cm⁻¹, moving the atoms mostly along b, with 67% of its kinetic energy on Po and 25% on Br. Under 40 cm⁻¹ the fit can be off by tens of cm⁻¹, and can hide a weak instability. A mode can be low because its atoms are heavy, so these shares needn't show which atom is held most loosely.", "A separate calculation of its harmonic spectrum, by frozen waves, found no imaginary mode at its own wavevectors."]}, "run_times": {"this_property": ["Drawing of randomly displaced supercells: 2 s on 4 vCPUs (AMD EPYC).", "r²SCAN+rVV10 single point, 114 runs: from 28 s (36 atoms, 4 k-points) to 2.8 min (60 atoms, 2 k-points) on 16 vCPUs (Intel Xeon), summing to 2.1 h.", "r²SCAN+rVV10 single point, 8 runs (2 k-points): from 2.1 min (36 atoms) to 4.5 min (48 atoms) on 4 vCPUs (Intel Xeon), summing to 27 min.", "r²SCAN DFPT permittivity and Born charges with their ground state (12 atoms, 36 k-points, 360-point k-mesh for the field's response in a reduced basis): 8.6 min on 16 vCPUs (Intel Xeon).", "phono3py and FourPhonon, phonon Boltzmann transport with three-phonon scattering and randomly sampled four-phonon processes, after a fit of force constants to given forces (12 atoms, 729 three-phonon q-points): 9.9 min on 16 vCPUs (AMD EPYC).", "Together these used 40 vCPU-hours."]}}